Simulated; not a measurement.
{"formula": "SnO2", "space_group": "P4_2/mnm", "property": "an insulator's quasiparticle gap, with spin–orbit coupling", "method": {"name": "G₀W₀ with spin–orbit coupling, starting from the crystal as relaxed in r²SCAN", "program": "dft", "run_in": "G₀W₀ with spin–orbit coupling", "as_run": ["G₀W₀ from r²SCAN, by the DFT code, on the structure that r²SCAN relaxed in the DFT code, with the screening's full dependence on frequency and without phonons. Each band edge is then moved as spin–orbit coupling moves it in r²SCAN."], "by_quantity": ["band gap, least direct gap: G₀W₀ from r²SCAN, plus r²SCAN's shift by spin–orbit coupling"], "in_general": "One step of many-body perturbation theory corrects the band edges, usually r²SCAN's. With elements beyond Ni, each then moves as spin–orbit coupling moves it in r²SCAN. Excitons and phonons are left out. On 23 heavy-atom crystals it missed measured gaps by 0.2 eV on average and 0.9 at worst, mostly too wide. Beyond those, CsF's was 0.8 too narrow. Copper's filled d levels make gaps about 1 eV too narrow, probably partly because our basis is incomplete. The DFT code calculates the quasiparticle levels, and r²SCAN's with and without the coupling. Our own scripts extrapolate the first in plane waves and k-points, interpolate them onto the crystal's denser bands, and add the coupling's effect.", "caveats": ["No parameter was fitted to measurement, but r²SCAN is G₀W₀'s usual start here because it came nearest to measured gaps in tests, which may have included this crystal."]}, "notes": ["G₀W₀ from r²SCAN, by the DFT code, on the structure that r²SCAN relaxed in the DFT code, with the screening's full dependence on frequency and without phonons. Each band edge is then moved as spin–orbit coupling moves it in r²SCAN."], "values": {"band_gap_by_G₀W₀_plus_r²SCAN's_shift_by_spin–orbit_coupling_in_eV": 3.31, "least_direct_gap_by_G₀W₀_plus_r²SCAN's_shift_by_spin–orbit_coupling_in_eV": 3.31, "excess_of_the_least_direct_gap_over_the_band_gap_by_G₀W₀_plus_r²SCAN's_shift_by_spin–orbit_coupling_in_eV": 0}, "structure": {"cell": {"a": 4.76, "c": 3.201}, "sites": [["Sn", "2a", 0, 0, 0], ["O", "4f", 0.3059, 0.3059, 0]], "relaxed_in": "r²SCAN", "starting_structure": "a measured one from the Crystallography Open Database"}, "notes_on_the_results": {"notes": ["Band gap in G₀W₀, with spin–orbit coupling: 3.31 eV, direct, at Γ. Without the coupling the band gap is 3.31 eV. The steps and the error that follow are of that gap.", "In r²SCAN, G₀W₀'s two edge states lie 1.77 eV apart. With bare exact exchange in place of r²SCAN's exchange and correlation they would lie 11.3 eV apart, so screening takes back 8.0 eV. The quasiparticles' weights Z are 0.77 at the top and 0.84 at the bottom.", "Convergence: 175 k-points, with the screening and the empty bands cut off at 100 eV, give an unconverged 2.90 eV. Extrapolating the mesh, from 45 and 175 points, changes that by 0.00 eV. Extrapolating the basis, by runs with harder PAW files and cutoffs of up to 400 eV on a coarser mesh, and by a remainder that is fitted to higher cutoffs in small cells, changes it by +0.41 eV. The numerical error is about ±0.06 eV, mostly from the basis."], "on_the_method": {"caveats": ["The numerical error is about ±0.06 eV, mostly from the basis."], "uncertainty_of_the_calculation": {"band gap": "0.06 eV"}}}, "run_times": {"this_calculation": ["G₀W₀@r²SCAN quasiparticle energies with their ground state, 6 runs (6 atoms): from 32 s (8 k-points, 191 bands, 100 eV screening cutoff) to 24 min (8 k-points, 1,351 bands, 400 eV screening cutoff) on 4 vCPUs (Intel Xeon), summing to 41 min.", "r²SCAN single point with band energies (6 atoms, 175 k-points, bands at 32 k-points): 2 s on 4 vCPUs (Intel Xeon).", "r²SCAN+SOC single point with band energies (6 atoms, 175 k-points, with a search for the band edges over many further k-points): 13 s on 16 vCPUs (Intel Xeon).", "Together these used 2.8 vCPU-hours."]}}